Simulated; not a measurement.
{"formula": "Mg3CdTe4", "space_group": "P-43m", "property": "point defect", "of": {"defect": "Li on Cd's site"}, "method": {"name": "r²SCAN+rVV10 supercell at one k-point, searched from several starting structures in PBEsol, corrected for its size, and set against HSE06's band edges, with the energies of the states that are stable or nearly so from a larger supercell of 96 atoms", "program": "VASP 6.6.1, with our DFT code for the band edges and the permittivity, and pydefect 0.10.1 for the correction", "known_error": "Twenty-four acceptors' levels were 0.26 eV from measured ones on average, and mostly too deep, and localised holes were up to 0.8 eV too deep; formation energies were 0.5 eV off for Schottky and Frenkel pairs, nearly all in halides, and a like calculation of neutral oxygen vacancies was 0.8 eV off; those tests had no larger supercell, with which 21 acceptors' error fell from 0.22 to 0.16 eV."}, "notes": ["Charges from +1 to −1 were calculated, in a supercell of 48 atoms whose images lie 11.2 Å apart. There, at one mean-value k-point, away from Γ, VASP relaxed eight defect structures with PBEsol, and then, with r²SCAN+rVV10, the best at each charge that the defect held. A relaxation stops, often at its first step in the second functional, once it is predicted to gain under 4 meV more in the first or 8 meV in the second, and that gain is counted. One that runs out of steps may have up to 50 meV left. The size correction (after Kumagai and Oba) uses a static permittivity of 7.9.", "The remaining notes are on the crystal's structure and ground state.", "The gap in r²SCAN+rVV10 is typically 20 to 30% too narrow, by our tests.", "With spin–orbit coupling a gap in r²SCAN+rVV10 is usually too narrow, so it needn't be nearer the real one than the gap without."], "caution": "Some of these results are doubtful; see the notes after them.", "structure": {"cell": {"a": 6.458}, "sites": [["Mg", "3c", 0, 0.5, 0.5], ["Cd", "1a", 0, 0, 0], ["Te", "4e", 0.253, 0.253, 0.253]], "relaxed_in": "r²SCAN+rVV10", "starting_structure": "an ordered model of a disordered alloy, made by putting other elements into a structure from the Materials Project or the Crystallography Open Database and relaxing it with the learned potential PET-OMat"}, "values": {"host_band_gap_eV": 2.75, "stable_charges": [0, -1], "further_charges_may_be_stable": true, "transition_levels": [{"charges": "0/-1", "above_valence_band_eV": 0.59, "below_conduction_band_eV": 2.17, "kind": "hole localised at the defect"}], "formation_energy_with_fermi_level_at_valence_band_top_eV": {"+1": 1.27, "0": 1.02, "-1": 1.61}, "formation_energy_with_fermi_level_in_mid_gap_eV": 0.23, "growth_for_these_energies": {"favours_the_defect": "most", "chemical_potentials_from_elements_at_0_K_eV": {"Li": -1.72, "Cd": -0.94}, "in_equilibrium_with": ["solid MgTe from the Materials Project", "solid Li₂Te from the Materials Project", "solid MgTe₂ from the Materials Project"]}, "unpaired_electrons": {"0": 1, "-1": 0}, "capture_of_a_carrier": {"charge_before": 0, "captures": "electron", "zero_phonon_line_eV": 2.17, "relaxation_energy_eV": 0.56, "mean_phonon_energy_meV": 23, "huang_rhys_factor": 24.9, "classical_barrier_to_nonradiative_capture_eV": 1.14, "emission_peak_if_radiative_eV": 1.6, "emission_width_at_300_K_eV": 0.41}}, "ground_state": {"method": "r²SCAN+rVV10", "program": "our DFT code", "energy_above_hull_meV_per_atom": 2, "magnetic_order": "none"}, "notes_on_the_results": {"notes": ["Aligned by the mean electrostatic potential, HSE06's valence-band top lies 0.26 eV below r²SCAN+rVV10's, and its conduction-band bottom 0.10 eV above r²SCAN+rVV10's, whose gap is 2.40 eV with the supercell's settings. These values leave out spin–orbit coupling, which narrows the ground state's gap by 0.26 eV. Unless it is said below, a deep level stays put while those edges move, so its depth changes by that edge's shift.", "With r²SCAN+rVV10, VASP also relaxed the states that are stable or nearly so in a larger supercell, of 96 atoms whose images lie 15.8 Å apart, and corrected them likewise. That changed their energies by −0.04 eV at +1, −0.03 eV at 0 with the hole trapped and −0.01 eV at −1. The results include those changes, while the structures, the relaxation that follows a capture and any other state's energy are the first cell's. Counting from the valence-band top, the first cell alone gave (0/−1) at 0.56 eV.", "At the level (0/−1) the hole is localised on a single Te (one with 1 Li and 3 Mg neighbours). Its energy is taken from the orbital that it empties, in the distorted cell with that orbital filled, since r²SCAN would spread it out, and moves with the valence-band top from r²SCAN to HSE06. It isn't known whether the defect can turn positive, since no starting structure put a second hole into the first one's distortion.", "At a charge of −1, it has 4 Te at 2.75 Å, where Cd had 4 Te at 2.83 Å. At a charge of 0 the defect has the localised hole. 69% of its orbital is on one Te. The Te's 3 bonds to Mg, of 2.75 Å, lengthen by 0.09 Å, and its bond to Li, of 2.75 Å, lengthens by 0.65 Å. The Te moves 0.44 Å relative to those neighbours.", "At a charge of +1 it or the atoms near it can rearrange, but the best such structure that was found misses being stable by 0.26 eV where it comes nearest: it has 4 Te at 2.62 to 2.85 Å, where Cd had 4 Te at 2.83 Å, and lies 0.6 Å off the site, and 2 Te atoms have moved 0.9 Å off their sites.", "These energies put the crystal 2 meV per atom above its competing phases of other formulas, which is within the functional's error, so it is taken as level with them, which narrows the chemical potentials' range or fixes them.", "At a charge of 0 the defect can capture an electron from the conduction-band bottom, which frees 2.17 eV. The atoms then move, by 5.3 amu^½ Å in mass-weighted distance, and give 0.56 eV to phonons, so the emission peaks at 1.60 eV. Of that relaxation, 0.10 eV is the correction for the cell's size, mostly for the ions' polarisation beyond it. The motion and its forces are only those within the cell. By the forces that set off that motion, the phonons' mean energy is 23 meV, and so the Huang–Rhys factor is 25. That makes the band 0.27 eV wide at half its height in the cold, and 0.41 eV at 300 K. The two states' parabolas cross 1.1 eV up, which is the classical barrier to capture without light. Any error in HSE06's gap passes into these energies. Stiff modes rule the phonons' mean energy, so the Huang–Rhys factor is a lower bound. In our tests in GaN, this method's emission peaks were 0.15 to 0.9 eV too low.", "With the Fermi level less than 1.15 eV below the conduction-band bottom its energy is below zero, so it would form until it had pushed the Fermi level back.", "Only the nearest neighbours are listed, so longer bonds may be left out. HSE06 often makes so wide a gap too narrow, by a few tenths of an eV or, in the widest, by over 2 eV, so levels may lie further from one edge or both than is given, and one just inside the true gap may be missed. The edges' error also passes into the formation energies of charged states, and of those with a shallow or localised carrier."]}, "run_times": {"this_property": ["Our DFT code, r²SCAN single point, 2 runs (8 atoms): 12 s (32 k-points) and 12 s (128 k-points) on 4 vCPUs (Intel Xeon).", "Our DFT code, r²SCAN single point with band energies, 3 runs (8 atoms): from 7 s (5×5×5 k-mesh, bands at 4 k-points) to 13 s (32 k-points, bands at 19 k-points) on 4 vCPUs (Intel Xeon), summing to 28 s.", "Our DFT code, HSE06 single point (8 atoms, 32 k-points): 16 s on 16 vCPUs (AMD EPYC).", "Our DFT code, r²SCAN DFPT Γ-point phonons, permittivity and Born charges with their ground state (8 atoms, 54 k-points, further k-points of its own for the field's response): 99 s on 4 vCPUs (Intel Xeon 6975P-C).", "pydefect, finite-size charge corrections, 14 runs: 2 to 4 s each on 4 vCPUs (AMD EPYC), summing to 40 s.", "Its runs, timed or not, include those on the perfect crystal, and any on an element, but not those behind its hull of competing phases."]}}